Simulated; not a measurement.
{"series": "Ions by the loss of NCO from SiFₙ(NCO), in the gas", "what_changes": "the number of F ligands, n", "about": "These values are gathered from the members' own records, and the series may have further members that aren't given here. A pair of members is compared in the methods that have both. The methods disagree on it if two put it in opposite orders, each by more than any stated margin, and it's otherwise too close to tell if one is within that margin. Signs are counted likewise. A percentage is null where the mean size is within the margin. Agreement between methods doesn't show that they're right.", "quantities": [{"quantity": "the threshold at 0 K of dissociative attachment, with the electron on what is lost, in eV", "methods_and_checks": ["A threshold is the least energy that an electron has to bring for the parts at rest, with no barrier or resonance calculated, and a negative one means that the step gives out energy. Single points in PySCF, in a triple-zeta basis with diffuse functions (quadruple zeta for CCSD(T)), on ωB97X-D3(BJ) structures, with a shared spin–orbit shift and, unless the value is vertical, zero-point energy. A member may never have been made. Each ion has the lowest form that any start reached. Other isomers weren't searched for, and may lie lower. Thresholds of attachment aren't checked against measurements."], "members": [{"member": "e⁻ + Si(NCO) → Si + NCO⁻", "ωB97M-V": 1.23, "PBE0-D3(BJ)": 1.29, "r²SCAN-D4": 1.3, "B2GP-PLYP-D3(BJ)": 1.17, "CCSD(T)": 1.05}, {"member": "e⁻ + SiF(NCO) → SiF + NCO⁻", "ωB97M-V": 1.49, "PBE0-D3(BJ)": 1.45, "r²SCAN-D4": 1.48, "B2GP-PLYP-D3(BJ)": 1.41, "CCSD(T)": 1.35}, {"member": "e⁻ + SiF2(NCO) → SiF2 + NCO⁻", "ωB97M-V": -0.72, "PBE0-D3(BJ)": -0.28, "r²SCAN-D4": -0.12, "B2GP-PLYP-D3(BJ)": -0.47, "CCSD(T)": -0.62}, {"member": "e⁻ + SiF3(NCO) → SiF3 + NCO⁻", "ωB97M-V": 2.04, "PBE0-D3(BJ)": 1.94, "r²SCAN-D4": 1.92, "B2GP-PLYP-D3(BJ)": 1.96, "CCSD(T)": 1.95}], "agreement": {"margin": 0.05, "all methods": {"on_each_member's_sign": {"agree": 4, "disagree": 0}, "on_each_pair's_order": {"agree": 6, "disagree": 0}}, "PBE0-D3(BJ) against ωB97M-V": {"on_each_member's_sign": {"agree": 4, "disagree": 0}, "on_each_pair's_order": {"agree": 6, "disagree": 0}, "mean_difference": 0.09, "mean_absolute_difference_as_percent_of_the_mean_size": 11.7, "mean_absolute_difference_in_changes_between_members_as_percent_of_their_mean_size": 20.1}, "r²SCAN-D4 against ωB97M-V": {"on_each_member's_sign": {"agree": 4, "disagree": 0}, "on_each_pair's_order": {"agree": 6, "disagree": 0}, "mean_difference": 0.135, "mean_absolute_difference_as_percent_of_the_mean_size": 14.6, "mean_absolute_difference_in_changes_between_members_as_percent_of_their_mean_size": 26.2}, "B2GP-PLYP-D3(BJ) against ωB97M-V": {"on_each_member's_sign": {"agree": 4, "disagree": 0}, "on_each_pair's_order": {"agree": 6, "disagree": 0}, "mean_difference": 0.0075, "mean_absolute_difference_as_percent_of_the_mean_size": 8.6, "mean_absolute_difference_in_changes_between_members_as_percent_of_their_mean_size": 11.8}, "CCSD(T) against ωB97M-V": {"on_each_member's_sign": {"agree": 4, "disagree": 0}, "on_each_pair's_order": {"agree": 6, "disagree": 0}, "mean_difference": -0.0775, "mean_absolute_difference_as_percent_of_the_mean_size": 9.3, "mean_absolute_difference_in_changes_between_members_as_percent_of_their_mean_size": 10.4}}}, {"quantity": "the threshold at 0 K of dissociative ionisation, in eV", "methods_and_checks": ["A threshold is the least energy that an electron has to bring for the parts at rest, with no barrier or resonance calculated, and a negative one means that the step gives out energy. Single points in PySCF, in a triple-zeta basis with diffuse functions (quadruple zeta for CCSD(T)), on ωB97X-D3(BJ) structures, with a shared spin–orbit shift and, unless the value is vertical, zero-point energy. A member may never have been made. Each ion has the lowest form that any start reached. Other isomers weren't searched for, and may lie lower. The check that follows covers only the members that are marked as within it. On 16 measured thresholds of dissociative ionisation (of halomethanes, three hydrides and three carbonyls), ωB97M-V is off by a mean of 0.25 eV (2.1%), which passes the limit of 3% that was set beforehand, as do its trends."], "members": [{"member": "e⁻ + Si(NCO) → Si⁺ + NCO + 2 e⁻", "ωB97M-V": 12.61, "PBE0-D3(BJ)": 12.9, "r²SCAN-D4": 12.95, "B2GP-PLYP-D3(BJ)": 12.76, "CCSD(T)": 12.74}, {"member": "e⁻ + SiF(NCO) → SiF⁺ + NCO + 2 e⁻", "ωB97M-V": 12.13, "PBE0-D3(BJ)": 12.39, "r²SCAN-D4": 12.4, "B2GP-PLYP-D3(BJ)": 12.34, "CCSD(T)": 12.29}, {"member": "e⁻ + SiF2(NCO) → SiF2⁺ + NCO + 2 e⁻", "ωB97M-V": 13.56, "PBE0-D3(BJ)": 13.75, "r²SCAN-D4": 13.68, "B2GP-PLYP-D3(BJ)": 13.76, "CCSD(T)": 13.73}, {"member": "e⁻ + SiF3(NCO) → SiF3⁺ + NCO + 2 e⁻", "ωB97M-V": 14.52, "PBE0-D3(BJ)": 14.6, "r²SCAN-D4": 14.52, "B2GP-PLYP-D3(BJ)": 14.66, "CCSD(T)": 14.61}], "agreement": {"margin": 0.05, "all methods": {"on_each_member's_sign": {"agree": 4, "disagree": 0}, "on_each_pair's_order": {"agree": 6, "disagree": 0}}, "PBE0-D3(BJ) against ωB97M-V": {"on_each_member's_sign": {"agree": 4, "disagree": 0}, "on_each_pair's_order": {"agree": 6, "disagree": 0}, "mean_difference": 0.205, "mean_absolute_difference_as_percent_of_the_mean_size": 1.6, "mean_absolute_difference_in_changes_between_members_as_percent_of_their_mean_size": 8.6}, "r²SCAN-D4 against ωB97M-V": {"on_each_member's_sign": {"agree": 4, "disagree": 0}, "on_each_pair's_order": {"agree": 6, "disagree": 0}, "mean_difference": 0.182, "mean_absolute_difference_as_percent_of_the_mean_size": 1.4, "mean_absolute_difference_in_changes_between_members_as_percent_of_their_mean_size": 14.4}, "B2GP-PLYP-D3(BJ) against ωB97M-V": {"on_each_member's_sign": {"agree": 4, "disagree": 0}, "on_each_pair's_order": {"agree": 6, "disagree": 0}, "mean_difference": 0.175, "mean_absolute_difference_as_percent_of_the_mean_size": 1.3, "mean_absolute_difference_in_changes_between_members_as_percent_of_their_mean_size": 3.2}, "CCSD(T) against ωB97M-V": {"on_each_member's_sign": {"agree": 4, "disagree": 0}, "on_each_pair's_order": {"agree": 6, "disagree": 0}, "mean_difference": 0.137, "mean_absolute_difference_as_percent_of_the_mean_size": 1.0, "mean_absolute_difference_in_changes_between_members_as_percent_of_their_mean_size": 3.3}}}, {"quantity": "the threshold at 0 K of dissociative attachment, with the electron on what remains, in eV", "methods_and_checks": ["A threshold is the least energy that an electron has to bring for the parts at rest, with no barrier or resonance calculated, and a negative one means that the step gives out energy. Single points in PySCF, in a triple-zeta basis with diffuse functions (quadruple zeta for CCSD(T)), on ωB97X-D3(BJ) structures, with a shared spin–orbit shift and, unless the value is vertical, zero-point energy. A member may never have been made. Each ion has the lowest form that any start reached. Other isomers weren't searched for, and may lie lower. Thresholds of attachment aren't checked against measurements."], "members": [{"member": "e⁻ + Si(NCO) → Si⁻ + NCO", "ωB97M-V": 3.43, "PBE0-D3(BJ)": 3.26, "r²SCAN-D4": 3.13, "B2GP-PLYP-D3(BJ)": 3.51, "CCSD(T)": 3.22}, {"member": "e⁻ + SiF(NCO) → SiF⁻ + NCO", "ωB97M-V": 4.23, "PBE0-D3(BJ)": 3.92, "r²SCAN-D4": 3.8, "B2GP-PLYP-D3(BJ)": 4.23, "CCSD(T)": 4.11}, {"member": "e⁻ + SiF2(NCO) → SiF2⁻ + NCO", "ωB97M-V": 2.56, "PBE0-D3(BJ)": 2.68, "r²SCAN-D4": 2.74, "B2GP-PLYP-D3(BJ)": 2.86, "CCSD(T)": 2.71}, {"member": "e⁻ + SiF3(NCO) → SiF3⁻ + NCO", "ωB97M-V": 2.98, "PBE0-D3(BJ)": 3.07, "r²SCAN-D4": 3.12, "B2GP-PLYP-D3(BJ)": 3.24, "CCSD(T)": 3.15}], "agreement": {"margin": 0.05, "all methods": {"on_each_member's_sign": {"agree": 4, "disagree": 0}, "on_each_pair's_order": {"agree": 5, "disagree": 0, "too_close_to_tell": 1}}, "PBE0-D3(BJ) against ωB97M-V": {"on_each_member's_sign": {"agree": 4, "disagree": 0}, "on_each_pair's_order": {"agree": 6, "disagree": 0}, "mean_difference": -0.0675, "mean_absolute_difference_as_percent_of_the_mean_size": 5.2, "mean_absolute_difference_in_changes_between_members_as_percent_of_their_mean_size": 28.4}, "r²SCAN-D4 against ωB97M-V": {"on_each_member's_sign": {"agree": 4, "disagree": 0}, "on_each_pair's_order": {"agree": 5, "disagree": 0, "too_close_to_tell": 1}, "mean_difference": -0.103, "mean_absolute_difference_as_percent_of_the_mean_size": 8.0, "mean_absolute_difference_in_changes_between_members_as_percent_of_their_mean_size": 41.6}, "B2GP-PLYP-D3(BJ) against ωB97M-V": {"on_each_member's_sign": {"agree": 4, "disagree": 0}, "on_each_pair's_order": {"agree": 6, "disagree": 0}, "mean_difference": 0.16, "mean_absolute_difference_as_percent_of_the_mean_size": 4.8, "mean_absolute_difference_in_changes_between_members_as_percent_of_their_mean_size": 19.8}, "CCSD(T) against ωB97M-V": {"on_each_member's_sign": {"agree": 4, "disagree": 0}, "on_each_pair's_order": {"agree": 6, "disagree": 0}, "mean_difference": -0.0025, "mean_absolute_difference_as_percent_of_the_mean_size": 4.9, "mean_absolute_difference_in_changes_between_members_as_percent_of_their_mean_size": 25.8}}}]}